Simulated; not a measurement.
{"formula": "SiS2", "space_group": "P-3m1", "property": "orbital make-up of the electronic states", "method": {"name": "r²SCAN+rVV10, with Löwdin's projections of the states", "program": "our DFT code", "known_error": "In our tests on 61 crystals, our DFT code and VASP agreed within 0.05 eV on a centre and 1 point on a share nine times in ten, but another choice of orbitals often changes a share by 10 to 60% of itself, and typically moves a centre by 0.1 eV, or by 0.3 for an early metal's d and 0.7 for a metal's p."}, "notes": ["Our DFT code projects the states on free atoms' orbitals, made orthogonal by Löwdin's method, and our own script averages over energy, so counts and shares are approximate.", "A shell's centre is the mean energy of the middle 80% of its filled states, over all its element's atoms, and its marks are the means around their 10% and 90% points. Its count includes its share of the bonds, so a formally empty shell has one too.", "Energies are from the valence-band top, and states are counted down to −17 eV. A shell may have gaps between its marks, so its centre is a mean and needn't be a level. Weight in a distant band can pull a mark far out, and the centre too.", "The shares of the highest filled and the lowest empty state are means over any states that are degenerate with them. Those within 0.3 eV can differ, since a flatter band nearby can outweigh that state.", "The remaining notes are on the crystal's structure and ground state.", "The gap in r²SCAN+rVV10 is typically 20 to 30% too narrow, by our tests."], "caution": "Some of these results are doubtful; see the notes after them.", "values": {"filled_shells": {"Si 3p": {"electrons_per_atom": 2.3, "centre_eV": null, "lower_mark_eV": null, "upper_mark_eV": -2.1}, "S 3p": {"electrons_per_atom": 4.5, "centre_eV": -2.6, "lower_mark_eV": -6.5, "upper_mark_eV": -0.5}}, "shares_within_0.3_eV_of_the_valence_band_top_percent": {"S 3p": 93, "Si 3p": 4, "the rest": 3}, "shares_within_0.3_eV_of_the_conduction_band_bottom_percent": {"S 3p": 39, "Si 3p": 1, "the rest": 59}, "shares_of_the_highest_filled_state_percent": {"S 3p": 93, "Si 3p": 4, "the rest": 3}, "shares_of_the_lowest_empty_state_percent": {"S 3p": 39, "the rest": 61}}, "structure": {"cell": {"a": 3.281, "c": 5.894}, "sites": [["Si", "1a", 0, 0, 0], ["S", "2d", "1/3", "2/3", 0.2229]], "relaxed_in": "r²SCAN+rVV10", "starting_structure": "a calculated one from the Open Quantum Materials Database"}, "ground_state": {"method": "r²SCAN+rVV10", "program": "our DFT code", "energy_above_hull_meV_per_atom": 98, "magnetic_order": "none"}, "notes_on_the_results": {"notes": ["Part of Si 3p lies far down, among the s bands, which pull its lower mark down to −13.8 eV, and can pull its centre too, which comes out at −6.68 eV, so neither is given as a value.", "The rest of the states lies in shells that aren't named, such as most elements' outer s, or in no orbital, as between the atoms. At the conduction-band bottom it is so large that the named shells are a poor description.", "The remaining notes are on the crystal's structure and ground state.", "The crystal lies 98 meV per atom above another structure of this formula, one from the Materials Project in space group P2_1/c."]}, "run_times": {"this_property": ["Our DFT code, r²SCAN+rVV10 single point with density of states (3 atoms, 405 k-points, 4,000-point k-mesh for the density of states): 7 s on 4 vCPUs (AMD EPYC)."]}}